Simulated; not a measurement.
{"formula": "Ti4Cr2C3P3", "space_group": "C2/c", "property": "orbital make-up of the electronic states", "method": {"name": "r²SCAN, with Löwdin's projections of the states", "program": "our DFT code", "known_error": "In our tests on 61 crystals, our DFT code and VASP agreed within 0.05 eV on a centre and 1 point on a share nine times in ten, but another choice of orbitals often changes a share by 10 to 60% of itself, and typically moves a centre by 0.1 eV, or by 0.3 for an early metal's d and 0.7 for a metal's p."}, "notes": ["Our DFT code projects the states on free atoms' orbitals, made orthogonal by Löwdin's method, and our own script averages over energy, so counts and shares are approximate.", "A shell's centre is the mean energy of the middle 80% of its filled states, over all its element's atoms, and its marks are the means around their 10% and 90% points. Its count includes its share of the bonds, so a formally empty shell has one too.", "Energies are from the Fermi level, and states are counted down to −17 eV. A shell may have gaps between its marks, so its centre is a mean and needn't be a level. Weight in a distant band can pull a mark far out, and the centre too.", "Densities of states are of both spins, and are converged to about 5%, except beside narrow peaks and in dips. Those at the Fermi level are averaged over about 0.1 eV, so beside a steep edge they take in its tail.", "The rest of the states lies in shells that aren't named, such as most elements' outer s, or in no orbital, as between the atoms. Most metals' empty p shells aren't projected on, so their neighbours' counts and shares take in part of that weight.", "The remaining notes are on the crystal's structure and ground state.", "r²SCAN puts the magnetic metals Cr, Fe and Co too low in energy beside many of their compounds, so one that has been made can seem unstable, most of all where that element is among its competing phases.", "r²SCAN can give a metal moments that are too large, or that the real one lacks, and can choose the wrong order."], "values": {"filled_shells": {"Ti 3d": {"electrons_per_atom": 2.9, "centre_eV": -3.07, "lower_mark_eV": null, "upper_mark_eV": -0.6}, "Cr 3d": {"electrons_per_atom": 5.0, "centre_eV": -2.86, "lower_mark_eV": -6.6, "upper_mark_eV": -0.8}, "C 2p": {"electrons_per_atom": 3.4, "centre_eV": -3.83, "lower_mark_eV": -5.6, "upper_mark_eV": -2.2}, "P 3p": {"electrons_per_atom": 3.7, "centre_eV": -3.81, "lower_mark_eV": -6.3, "upper_mark_eV": -1.2}}, "states_at_the_fermi_level_per_eV_per_atom": 0.42, "mean_states_per_eV_per_atom_in_ranges_from_the_fermi_level": {"−1.5 to 0 eV": 0.45, "−0.3 to 0 eV": 0.32, "0 to 0.3 eV": 0.44, "0 to 1.5 eV": 0.5}, "shares_at_the_fermi_level_percent": {"Ti 3d": 56, "Cr 3d": 32, "P 3p": 4, "C 2p": 3, "the rest": 5}, "states_at_the_fermi_level_per_eV_per_atom_of_its_element": {"Ti 3d": 0.7, "Cr 3d": 0.81, "C 2p": 0.052, "P 3p": 0.064}}, "structure": {"cell": {"a": 9.421, "b": 5.437, "c": 11.641, "beta": 105.6}, "sites": [["Ti", "8f", 0.1178, 0.0819, 0.1033], ["Ti", "8f", 0.2148, 0.0839, 0.3967], ["Cr", "8f", 0.0534, 0.4157, 0.9074], ["C", "4c", 0.25, 0.25, 0], ["C", "8f", 0.0835, 0.2491, 0.5], ["P", "4e", 0, 0.8962, 0.25], ["P", "8f", 0.1567, 0.4265, 0.2497]], "relaxed_in": "r²SCAN", "starting_structure": "a calculated one from the Open Quantum Materials Database"}, "ground_state": {"method": "r²SCAN", "program": "our DFT code", "energy_above_hull_meV_per_atom": 65, "magnetic_order": "antiferromagnetic"}, "notes_on_the_results": {"notes": ["Part of Ti 3d lies far down, among the s bands, which pull its lower mark down to −8.0 eV, so that isn't given as a value.", "Within 1.5 eV of the Fermi level the density of states, per eV and atom and averaged over about 0.1 eV, is highest (0.72) at −1.35 eV. It stays above half of that from −1.68 to −0.93 eV, which reaches beyond those 1.5 eV. Within 1.5 eV of the Fermi level it is lowest (0.28) at −0.10 eV."]}, "run_times": {"this_property": ["Our DFT code, r²SCAN single point with density of states (24 atoms, 256 k-points, 1,350-point k-mesh for the density of states, spin-polarised): 11 min on 16 vCPUs (Intel Xeon)."]}}